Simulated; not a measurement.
{"formula": "Li2W2O7", "space_group": "P-1", "property": "point defect", "of": {"defect": "interstitial H"}, "method": {"name": "DD-RSH-CAM supercell at one k-point, with the atoms held where r²SCAN left them after a search in PBEsol, and corrected for its size", "program": "VASP 6.6.1, with our DFT code for the band gap and the permittivities, and pydefect 0.10.1 for the correction"}, "notes": ["Charges from +1 to −1 were calculated, in a supercell of 88 atoms whose images lie 9.6 Å apart. There, at one mean-value k-point, away from Γ, VASP relaxed eleven defect structures with PBEsol, and then, with r²SCAN, the best at each charge that the defect held. A relaxation stops, often at its first step in the second functional, once it is predicted to gain under 4 meV more in the first or 8 meV in the second, and that gain is counted. One that runs out of steps may have up to 50 meV left. The size correction (after Kumagai and Oba) uses a static permittivity of 5.9 to 11.6 by axis.", "Only its likeliest places were calculated, so a lower one may have been missed. Only the nearest neighbours are listed, so longer bonds may be left out.", "The remaining notes are on the crystal's structure and ground state.", "In a wide-gap oxide of Ti, V, Nb, Ta, Mo or W, the gap in r²SCAN is typically 0 to 15% below the measured edge of absorption, by our tests."], "caution": "Some of these results are doubtful; see the notes after them.", "values": {"host_band_gap_eV": 6.88, "stable_charges": [1, 0, -1], "transition_levels": [{"charges": "+1/0", "above_valence_band_eV": 4.38, "below_conduction_band_eV": 2.5}, {"charges": "0/-1", "above_valence_band_eV": 6.25, "below_conduction_band_eV": 0.63}]}, "structure": {"cell": {"a": 5.06, "b": 7.049, "c": 8.33, "alpha": 69.66, "beta": 77.44, "gamma": 84.82}, "sites": [["Li", "2i", 0.3093, 0.2394, 0.4046], ["Li", "2i", 0.1409, 0.5024, 0.7666], ["W", "2i", 0.1873, 0.9507, 0.8354], ["W", "2i", 0.3017, 0.7466, 0.3221], ["O", "2i", 0.0497, 0.1063, 0.6323], ["O", "2i", 0.0799, 0.7118, 0.8679], ["O", "2i", 0.1801, 0.9144, 0.0749], ["O", "2i", 0.1789, 0.5217, 0.3201], ["O", "2i", 0.3553, 0.6868, 0.5362], ["O", "2i", 0.3529, 0.2522, 0.7999], ["O", "2i", 0.4607, 0.0623, 0.266]], "relaxed_in": "r²SCAN", "starting_structure": "a calculated one from the Materials Project"}, "ground_state": {"method": "r²SCAN", "program": "our DFT code", "energy_above_hull_meV_per_atom": 0, "magnetic_order": "none"}, "notes_on_the_results": {"notes": ["VASP then ran DD-RSH-CAM on four of the defect's structures and on the perfect cell, with the atoms held. Those are the states that were stable in r²SCAN or might become so, and the hybrid hasn't tested any other charge. The valence-band top is the perfect cell's highest level, moved by r²SCAN's step from its k-point to the true top, and the gap of 6.9 eV is DD-RSH-CAM's by our DFT code. These values leave out spin–orbit coupling, which narrows the ground state's gap by 0.03 eV. DD-RSH-CAM's share of exact exchange falls from 100% at short range to 29% at long range, which is the inverse of the crystal's electronic permittivity, and is half way between at 0.4 Å. Where a band edge is made of d levels whose shell isn't full, DD-RSH-CAM's gap can be far too wide: by 1 to 3 eV in the monoxides from MnO to NiO (Liu et al., 2020, J. Phys.: Condens. Matter 32, 015502). In our tests it is 0.7 eV too wide in TiO₂, whose shell is empty, and in LiCoO₂, whose cobalt has no moment, it is 6.5 eV where HSE06 gives 4.2.", "As the Fermi level rises through the gap, the defect's charge goes from +1 to 0, then −1. (+1/0) lies 4.38 eV above the valence-band top and 2.50 eV below the conduction-band bottom. (0/−1) lies 6.25 eV above the valence-band top and 0.63 eV below the conduction-band bottom.", "Counting from the valence-band top, the study from r²SCAN's energies, in HSE06's gap of 5.1 eV, has (+1/0) at 3.75 eV; (0/−1) at 4.70 eV. That puts (+1/0) 1.37 eV and (0/−1) 0.41 eV below HSE06's conduction-band bottom.", "At a charge of +1, it has 1 O at 1.01 Å. At a charge of 0, with one unpaired electron and 83% of the atoms' spin on one W, it has 1 O at 0.99 Å. At a charge of −1, it has 1 O at 0.99 Å.", "At a charge of −1, DD-RSH-CAM leaves a force of 0.8 eV/Å, net of any in the perfect cell, on an atom, so that state might gain up to some tenths of an eV by relaxing.", "In r²SCAN the lowest state at a charge of −1 came from the proton's own structure, and lies 0.01 eV below the best from the other starting structures. From +1 to that state the H stays bonded to O, and the highest filled orbital then has its largest share, 34%, on one W.", "In the study in r²SCAN, the last electron at a charge of −1 is bound hardly more deeply, if at all, than one that traps itself in the perfect crystal, which gains 0.77 eV with its self-interaction avoided. So it may belong or pass to the host, and that charge may not be stable.", "The remaining notes are on the crystal's structure and ground state.", "The crystal's relaxation moved far from the starting structure."], "on_the_method": {"known_error": "This sort of defect wasn't checked systematically, but donors' levels deeper than 0.1 eV were 0.4 eV from measured ones on average, and anion vacancies' 0.2 eV."}}, "run_times": {"this_property": ["Our DFT code, r²SCAN DFPT permittivity and Born charges with their ground state (22 atoms, 45 k-points, further k-points of its own for the field's response): 15 s on 16 vCPUs (AMD EPYC).", "Our DFT code, RPA@r²SCAN dielectric matrix at one q-point with its ground state (22 atoms, 2 k-points, 1,134 empty bands, 150 eV screening cutoff): 20 s on 16 vCPUs (AMD EPYC).", "Our DFT code, DD-RSH-CAM single point (22 atoms, 24 k-points): 59 s on 16 vCPUs (AMD EPYC).", "Our DFT code, DD-RSH-CAM's screened stand-in single point with band energies (22 atoms, 24 k-points, bands at 4 k-points): 1.9 min on 16 vCPUs (AMD EPYC).", "Our DFT code, r²SCAN single point (22 atoms, 45 k-points): 18 s on 4 vCPUs (AMD EPYC).", "Our DFT code, HSE06 single point with band energies (22 atoms, 24 k-points, bands at 4 k-points): 87 s on 16 vCPUs (AMD EPYC).", "Our DFT code, r²SCAN single point with band energies (22 atoms, 72 k-points, bands at 4 k-points): 10 s on 16 vCPUs (AMD EPYC).", "Our DFT code, r²SCAN DFPT Γ-point phonons, permittivity and Born charges with their ground state (22 atoms, 45 k-points, further k-points of its own for the field's response): 45 s on 16 vCPUs (AMD EPYC).", "pydefect, finite-size charge corrections, 15 runs: 2 to 3 s each on 4 vCPUs (AMD EPYC), summing to 37 s.", "Its runs, timed or not, include those on the perfect crystal, and the semilocal search for the defect's structures."]}}